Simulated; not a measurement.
{"fragment": "H2", "formula": "H2", "covered_by": "H*, 16 in the cell, or 15.0 a nm²", "face": "Rh(211)", "about": "Part of a network of reactions for the thermal atomic layer deposition of Rh on itself. The slab was cut from the crystal at rev-vdW-DF2's lattice (a = 3.811 Å), and is 8.4 Å thick, with its lowest 50% of atoms held. It has (111) terraces three atoms wide, between (100) steps. In rev-vdW-DF2's tests of this slab with Cl, CO and an adatom, a finer k-mesh than the energies' moved an energy of adsorption by up to 0.02 eV (1.3%), a wider cell (where the site was the same) by 0.006 eV (0.4%), and more held layers by 0.03 eV (1.7%), where the percentages are of those energies' mean size. The clean slab has no moment in rev-vdW-DF2, but r²SCAN+rVV10 has a magnetic state that is 2 meV an atom lower, which isn't used.", "method": "Plane-wave PAW DFT in our DFT code. rev-vdW-DF2 made the structures and vibrations, from starts that learned potentials proposed, and r²SCAN+rVV10, optB88-vdW and RPBE are single points on those structures. optB88-vdW is close kin to rev-vdW-DF2, so their agreement shows little. RPBE has no dispersion, so it binds large fragments too weakly, to the slab and to each other. A star marks what is adsorbed. Energies are electronic, with no zero-point energy unless they say so. PET-MAD ran with D3 dispersion. The slab is Rh72, with its lowest 36 atoms held, in a cell of 1.07 nm² by 25 Å, with a dipole correction. Its k-mesh is 2×2 shifted for structures and 3×3 for energies, which are extrapolated from a Gaussian smearing of 0.2 eV. Each energy had a search for lower electronic states. rev-vdW-DF2's also tested for a magnet, and the other methods have spin only where it found one. In a bond or a structure the slab's atoms are marked (s) and the layer's (l), and z is from the slab's highest atom under the layer alone. Atoms count as bonded within 1.22 times the sum of their covalent radii plus 0.1 Å, and hollows of different stacking aren't told apart. Wavenumbers are with the slab held still, so by the reduced mass the stretch of a bond to one of its atoms is too low, by up to about half where that atom is much the lighter. The layer is held still too, so the stretch of a heavy atom's bond to one of its light atoms can be several times too low. The layer's copies are spectators, and whatever the equation names is added to them. Every structure has that same count, which stay whole on the slab but are arranged anew, and its energy is taken against the layer alone, as its own search arranged it, which needn't be the lowest way. What is added can squeeze the spectators into the rest of a small cell, which can cost more than on a wide face at this coverage. Only a metal atom that is added, bare or in a complex, may bond to spectators, and not if one of its ligands is their like. Any other bond to one counts as another species, and so as another step. Whether such a layer would form, or last at a process's temperature, isn't tested here.", "the_layer_alone_in_rev-vdW-DF2": {"copies_by_their_bonds": {"H to 3 Rh": 9, "H to 2 Rh": 7}}, "known_errors": ["Against 9 binding energies of H, O and small molecules on Ru, Rh and Ir, derived from measurements, the mean absolute error was 0.33 eV (29% of the mean size) in rev-vdW-DF2, 0.49 (43%) in r²SCAN+rVV10, 0.33 (29%) in optB88-vdW and 0.29 (25%) in RPBE. In rev-vdW-DF2, all of them were too strong. RPBE's error is mostly that of NH₃ and two alkanes, which it binds too weakly or not at all. In rev-vdW-DF2, 7 differences between them of over 0.2 eV (0.61 on average) were 25% off, and 100% had the right sign. So rev-vdW-DF2 missed our pass mark (0.2 eV and 25%, with differences under 50% off and 85% right in sign). Trends between faces are barely tested. No measured case had a halogen, a precursor or a large ligand, or was on Mo or a compound.", "That check is of clean faces. Among spectators only two values were checked, water's binding among O on Ru and CO's barrier to burning among O on Rh (with 0.44 of a layer, against the measured 0.5), and the mean absolute error was 0.18 eV (20% of the mean size) in rev-vdW-DF2, 0.33 (37%) in r²SCAN+rVV10, 0.18 (21%) in optB88-vdW and 0.27 (30%) in RPBE. These are too few for a pass.", "A lower arrangement may exist. A fragment that is no step's reactant has seldom had such a start.", "Of 161 random states and tops on covered faces, a search twice as long from another seed found one lower by over 0.1 eV for 29 (18%), by 1.12 eV at most, and only a higher one for 25. It found one for 1 of the 2 that had none.", "In 14 random cases with no spin in the narrower cells, VASP's r²SCAN+rVV10 gave the saddles' heights over their two ends within 0.008 eV of this program's on average (1.0% of their mean size), and 0.04 eV at worst."], "search": "The learned potential PET-MAD relaxed 56 starts, and then 32 changes to the lowest. The starts brought the free molecule down onto the layer or into a hole in it, or took its poses from the clean face, so a lower form may lie behind a barrier. Some were set aside, as it broke up (13 starts); it left the surface (4 starts). Another learned potential relaxed the lowest again. DFT relaxed 5 of the proposed structures.", "reaction": "H2(g) → H2*", "its_energy_eV": {"covered": {"signs": "too near zero to tell"}, "clean": {"rev-vdW-DF2": -0.59, "r²SCAN+rVV10": -0.75, "optB88-vdW": -0.52, "RPBE": -0.38}}, "entrance": {"about": "A rough estimate of what it costs to get through the layer. PET-MAD pressed the molecule through the layer onto the slab and lifted it off in several ways, and DFT relaxed only the highest point of the lowest one or two, with the height of its centre held and springs that keep its bonds from stretching far, which can raise it. A point whose layer then moved by over 0.8 Å is passed over, so the easiest way in may be lower. It lay 2.2 Å from the slab. That is no saddle, it includes any rearranging of the layer, and the factor has no entropy. The layer moved by up to 0.3 Å in that relaxation, so a point further in may lie higher.", "above_the_free_molecule_eV": {"rev-vdW-DF2": 0.12, "r²SCAN+rVV10": 0.01, "optB88-vdW": 0.17, "RPBE": 0.38, "range": "0.37 eV, 218% of their mean size (0.16 eV without RPBE)", "signs": "too near zero to tell"}, "°C": [200, 300, 400], "log10_Boltzmann_factor": {"rev-vdW-DF2": [-1.3, -1.1, -0.9], "r²SCAN+rVV10": [-0.1, -0.1, -0.1], "optB88-vdW": [-1.8, -1.5, -1.3], "RPBE": [-4.0, -3.3, -2.8], "range": [3.9, 3.2, 2.7], "range_without_RPBE": [1.7, 1.4, 1.2]}}, "in_rev-vdW-DF2": {"bonded": "it lies clear of the slab", "bonded_on_the_clean_face": "H to 1 Rh (×2)", "bonds_to_the_slab_Å": "none, and the nearest contact is 3.65 Å", "own_bonds_Å": {"H1–H2": 0.75}, "bader_charge_e": -0.01, "bader_charges_e": {"H1": -0.0, "H2": -0.0}, "work_function_eV": {"the_layer_alone": 5.66, "with_it": 5.65}, "wavenumbers_cm-1": "51 67 100 123 154 4272", "to_the_nearest_spectators_Å": ["H1–H(l) 2.79", "H1–H(l) 2.98", "H1–H(l) 3.12"], "structure_Å": "H1 0.00 0.00 2.44; H2 0.22 0.50 2.96; H(l) -1.85 -1.51 1.01; H(l) 1.91 1.02 0.39; H(l) -2.08 0.41 0.15"}, "notes": ["H2* is bound differently on the clean face (H to 1 Rh (×2)), so the two faces' values are of unlike states."], "doubts": ["Some of these results are doubtful; see the notes after them."], "notes_on_the_results": {"doubts": ["H2* has a pose 0.18 eV lower in rev-vdW-DF2 that counts as broken, though its H–H distance is only 1.02 Å, so its energy depends on where a bond is taken to end.", "In rev-vdW-DF2 4 of 5 starts of H2* didn't stay as they were. The lowest of those became 2 H*, 0.61 eV below the given state, which may be short-lived.", "On PET-MAD 13 of 56 starts of H2* broke up, so it may split where it reaches the slab, as most of those starts put it in a ready hole in the layer. Its state is only the lowest that stayed whole.", "On PET-MAD 13 of 40 starts of H2* on the clean face broke up, so it may split as it lands. Its state is only the lowest that stayed whole."]}, "run_times": ["a search for a fragment's layers with the learned potential PET-MAD (97 atoms): 1,829 s on 16 vCPUs (AMD EPYC).", "anneals by molecular dynamics, and relaxations with a learned potential, and not DFT (88 atoms): 101 s on one shared H100.", "relaxations with a learned potential, and not DFT, 2 runs (88 to 90 atoms): 1 to 2 s each on one shared H100.", "rev-vdW-DF2 relaxation of a slab in our DFT code, 9 runs (88 to 90 atoms): 64 to 521 s each on 16 vCPUs (AMD EPYC, Intel Xeon).", "rev-vdW-DF2 single point on a slab in our DFT code, with a search for lower electronic states, 5 runs (88 to 90 atoms): 42 to 1,122 s each on 16 vCPUs (AMD EPYC, Intel Xeon).", "a search for a fragment's poses with the learned potential PET-MAD (74 atoms): 279 s on 16 vCPUs (AMD EPYC).", "a search for a fragment's poses among spectators with the learned potential PET-MAD (90 atoms): 607 s on 16 vCPUs (Intel Xeon).", "r²SCAN+rVV10 single point on a slab in our DFT code, with a search for lower electronic states, 3 runs (88 to 90 atoms): 173 to 463 s each on 16 vCPUs (AMD EPYC, Intel Xeon).", "optB88-vdW single point on a slab in our DFT code, with a search for lower electronic states, 3 runs (88 to 90 atoms): 46 to 48 s each on 16 vCPUs (AMD EPYC).", "RPBE single point on a slab in our DFT code, with a search for lower electronic states, 3 runs (88 to 90 atoms): 34 to 69 s each on 16 vCPUs (AMD EPYC, Intel Xeon).", "rev-vdW-DF2 force constants of an adsorbate by finite differences in our DFT code (90 atoms): 293 s on 16 vCPUs (Intel Xeon).", "rev-vdW-DF2 relaxation with a molecule's height held in our DFT code, with the learned potential PET-MAD choosing the steps, 2 runs (90 atoms): 119 to 242 s each on 16 vCPUs (AMD EPYC)."]}